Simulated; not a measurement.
{"formula": "Sc2Pt2Zn", "space_group": "P4/mbm", "property": "electric field gradients and quadrupole couplings", "method": {"name": "r²SCAN", "program": "dft", "known_error": "These runs use's own PAW data, which differ from the ground state's."}, "notes": ["The gradients are for atoms at rest. Vzz is the tensor's principal value of largest size. A coupling is the size of eQVzz/h, for the isotope's tabulated quadrupole moment Q (Stone, IAEA, INDC(NDS)-0833, 2021).", "Spin–orbit coupling is left out, which can move the gradients at and beside Pt. In our tests it moved some heavy elements' by next to nothing, and Bi's in Bi₂Se₃ by over half.", "We haven't compared a gradient at Pt with measurement, so the known error doesn't cover it."], "caution": "Some of these results are doubtful; see the notes after them.", "values": {"sites": {"Sc": {"Vzz_1e21_V_per_m2": 3.37, "asymmetry": 0.08, "isotope": "45Sc", "quadrupole_coupling_size_MHz": 17.9, "highest_NQR_line_MHz": 3.84}, "Pt": {"Vzz_1e21_V_per_m2": 16.8, "asymmetry": 0.27, "Vzz_axis": "along c"}, "Zn": {"Vzz_1e21_V_per_m2": 7.52, "asymmetry": 0.0, "isotope": "67Zn", "quadrupole_coupling_size_MHz": 22.2, "highest_NQR_line_MHz": 6.65}}}, "structure": {"cell": {"a": 7.227, "c": 3.485}, "sites": [["Sc", "4g", 0.1637, 0.6637, 0], ["Pt", "4h", 0.3604, 0.8604, 0.5], ["Zn", "2b", 0, 0, 0.5]], "relaxed_in": "r²SCAN", "starting_structure": "a calculated one from the Alexandria database"}, "ground_state": {"method": "r²SCAN", "program": "dft", "energy_above_hull_meV_per_atom": 109, "magnetic_order": "none"}, "notes_on_the_results": {"notes": ["By Löwdin's projections in the DFT code, Pt's d orbitals hold 9.12 electrons, and dxy + dx²−y² − (dxz + dyz)/2 − dz² is +0.02, with z along the axis of Vzz. These counts move charge from anions to cations, so they compare only between sites with like neighbours, and to about 0.03 electron. A positive imbalance makes Vzz more positive, but uneven p orbitals, which aren't counted, often outweigh it.", "The gradient at Pt is what is left of large parts that cancel.", "At Sc and Zn, a coarser mesh of k-points may change the gradient by up to a quarter, or by 0.04 × 10²¹ V/m² where it is small."]}, "run_times": {"this_property": ["r²SCAN single point with electric field gradients (10 atoms, 2,048 k-points): 74 s on 4 vCPUs (Intel Xeon).", "r²SCAN single point with electric field gradients on a coarser k-mesh as a check (10 atoms, 1,078 k-points): 64 s on 4 vCPUs (Intel Xeon).", "r²SCAN single point (10 atoms, 504 k-points): 46 s on 4 vCPUs (Intel Xeon).", "Together these used 12 vCPU-minutes."]}}